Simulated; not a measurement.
{"formula": "LaMn4Ge6", "space_group": "Cm", "property": "electric field gradients and quadrupole couplings", "method": {"name": "r²SCAN", "program": "dft", "known_error": "In our tests on 74 crystals, none a known magnet or with a U, 83 quadrupole couplings lay typically 10% from the measured ones, but small ones can be far off, and in four salts with nearly degenerate d orbitals Fe's Mössbauer splittings were mostly 1.6 to 3 times too large."}, "notes": ["The gradients are for atoms at rest. Vzz is the tensor's principal value of largest size. A coupling is the size of eQVzz/h, for the isotope's tabulated quadrupole moment Q (Stone, IAEA, INDC(NDS)-0833, 2021). A site's number counts its element's sites in the structure's order.", "The gradients are those of the magnetic state, whose order, uneven filling of the orbitals or slight distortion can give a site a gradient or an asymmetry that the structure's symmetry forbids. Where it makes a site's atoms differ, the largest is given. An NQR line leaves out the hyperfine field of that order, which would split it.", "The remaining notes are on the crystal's structure and ground state.", "r²SCAN can give a metal moments that are too large, or that the real one lacks, and can choose the wrong order.", "r²SCAN's large moments on Mn made several metals' volumes over 5% too large in our tests."], "caution": "Some of these results are doubtful; see the notes after them.", "structure": {"cell": {"a": 8.898, "b": 9.735, "c": 6.331, "beta": 132.83}, "sites": [["La", "2a", 0, 0, 0], ["Mn", "2a", 0.2483, 0, 0.6962], ["Mn", "2a", 0.5357, 0, 0.2946], ["Mn", "4b", 0.1154, 0.3372, 0.0473], ["Ge", "2a", 0.5015, 0, 0.646], ["Ge", "2a", 0.8894, 0, 0.3911], ["Ge", "4b", 0.2713, 0.226, 0.5194], ["Ge", "4b", 0.2813, 0.2027, 0.9438]], "relaxed_in": "r²SCAN", "starting_structure": "a calculated one from the Alexandria database"}, "values": {"sites": {"La": {"Vzz_1e21_V_per_m2": 4.72, "asymmetry": 0.08, "isotope": "139La", "quadrupole_coupling_size_MHz": 23.5, "highest_NQR_line_MHz": 5.03}, "Mn1": {"Vzz_1e21_V_per_m2": -0.57, "asymmetry": 0.27, "Vzz_axis": "at 22° to its shortest bond (to Ge)", "isotope": "55Mn", "quadrupole_coupling_size_MHz": 4.53, "highest_NQR_line_MHz": 1.34}, "Mn2": {"Vzz_1e21_V_per_m2": -5.7, "asymmetry": 0.16, "Vzz_axis": "along c (towards a neighbouring Ge)", "isotope": "55Mn", "quadrupole_coupling_size_MHz": 45.5, "highest_NQR_line_MHz": 13.6}, "Mn3": {"Vzz_1e21_V_per_m2": -2.28, "asymmetry": 0.82, "Vzz_axis": "towards a neighbouring Ge", "isotope": "55Mn", "quadrupole_coupling_size_MHz": 18.2, "highest_NQR_line_MHz": 4.95}, "Ge1": {"Vzz_1e21_V_per_m2": -14.2, "asymmetry": 0.66, "isotope": "73Ge", "quadrupole_coupling_size_MHz": 67.1, "highest_NQR_line_MHz": 10.8}, "Ge2": {"Vzz_1e21_V_per_m2": -13.0, "asymmetry": 0.29, "isotope": "73Ge", "quadrupole_coupling_size_MHz": 61.5, "highest_NQR_line_MHz": 10.2}, "Ge3": {"Vzz_1e21_V_per_m2": 10.5, "asymmetry": 0.39, "isotope": "73Ge", "quadrupole_coupling_size_MHz": 49.7, "highest_NQR_line_MHz": 8.17}, "Ge4": {"Vzz_1e21_V_per_m2": -14.8, "asymmetry": 0.74, "isotope": "73Ge", "quadrupole_coupling_size_MHz": 70.3, "highest_NQR_line_MHz": 11.2}}}, "ground_state": {"method": "r²SCAN", "program": "dft", "energy_above_hull_meV_per_atom": 189, "magnetic_order": "ferrimagnetic", "kind_of_order_is_decided_in_this_method": false}, "notes_on_the_results": {"notes": ["By Löwdin's projections, Mn1's d orbitals hold 5.88 electrons, and dxy + dx²−y² − (dxz + dyz)/2 − dz² is −0.02, with z along the axis of Vzz; Mn2's d orbitals hold 5.52 electrons, and dxy + dx²−y² − (dxz + dyz)/2 − dz² is −0.09, with z along the axis of Vzz; Mn3's d orbitals hold 5.80 electrons, and dxy + dx²−y² − (dxz + dyz)/2 − dz² is −0.06, with z along the axis of Vzz. These counts move charge from anions to cations, so they compare only between sites with like neighbours, and to about 0.03 electron. A positive imbalance makes Vzz more positive, but uneven p orbitals, which aren't counted, often outweigh it.", "At La, Ge1, Ge2, Ge3 and Ge4, a coarser mesh of k-points may change the gradient by up to a quarter, or by 0.04 × 10²¹ V/m² where it is small.", "Where the asymmetry is near 1, Vzz's sign and axis say little.", "The remaining notes are on the crystal's structure and ground state.", "The crystal's relaxation began in space group I-42m with 11 atoms in the primitive cell, and didn't keep that symmetry.", "The magnetic order is undecided, since the lowest states are too close to rank with confidence."]}, "run_times": {"this_property": ["r²SCAN single point with electric field gradients, 2 runs (11 atoms, spin-polarised): 2.0 min (10×10×10 k-mesh) and 2.9 min (480 k-points) on 16 vCPUs.", "r²SCAN single point (11 atoms, 480 k-points, spin-polarised): 73 s on 16 vCPUs (AMD EPYC).", "Together these used 98 vCPU-minutes."]}}